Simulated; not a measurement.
{"formula": "InVMo2O8", "space_group": "P-3m1", "property": "refractive index and optical absorption", "method": {"name": "r²SCAN+U by independent particles, moved to HSE06's gap, without excitons, local fields, phonons or spin–orbit coupling", "program": "dft", "known_error": "We have no test on magnets, and in our tests on 54 other crystals with direct gaps over 1.2 eV, it missed the refractive index measured below the gap by 3% on average."}, "notes": ["Spin–orbit coupling, which is left out, may change the gap and this spectrum.", "The onsets share the error of HSE06's gap. In our tests on seven magnetic oxides of Ti or V, HSE06's gap was 0.9 to 2.2 eV wider than the measured one.", "The remaining notes are on the crystal's structure and ground state.", "In our tests on oxides, the gap in r²SCAN with a U missed measured ones by 0.5 eV on average, and was about as often too wide as too narrow.", "r²SCAN+U can choose the wrong magnetic order, or give one to a crystal that really has none."], "caution": "Some of these results are doubtful; see the notes after them.", "structure": {"cell": {"a": 5.702, "c": 7.234}, "sites": [["In", "1a", 0, 0, 0], ["V", "1b", 0, 0, 0.5], ["Mo", "2d", "1/3", "2/3", 0.2598], ["O", "2d", "1/3", "2/3", 0.0218], ["O", "6i", 0.162, 0.838, 0.3374]], "relaxed_in": "r²SCAN+U (U = 1 eV on V and 2.7 eV on Mo)", "starting_structure": "a calculated one from the Open Quantum Materials Database"}, "values": {"refractive_index_at_long_wavelengths": 2.05, "electronic_permittivity": 4.19, "refractive_index_at_589_nm": 2.13, "refractive_index_at_589_nm_by_polarisation": {"across c": 2.14, "along c": 2.11}, "birefringence_at_long_wavelengths": 0.014, "birefringence_at_589_nm": 0.037, "abbe_number": 16, "onset_of_direct_absorption_at_1_per_μm_eV": 2.8, "onset_above_band_gap_eV": 0.05, "onset_of_direct_absorption_at_10_per_μm_eV": 3.85, "direct_absorption_at_589_nm_per_μm": 0, "efficiency_of_an_ideal_solar_cell_0.5_μm_thick_by_direct_absorption_percent": 3.8}, "ground_state": {"method": "r²SCAN+U", "program": "dft", "energy_above_hull_meV_per_atom": 193, "magnetic_order": "antiferromagnetic"}, "notes_on_the_results": {"notes": ["Every transition is moved up by 1.39 eV, which makes the least direct gap 2.75 eV, as in HSE06. That is also its band gap.", "The transition across r²SCAN+U's least direct gap is forbidden or nearly so: its Kane energy 2|p|²/m is under 0.01 eV. The first transition at that point whose mean Kane energy is 1 eV or more lies 2.63 eV higher.", "Some polarisation reaches 1 per μm at 2.76 eV, but from 3.13 to 3.56 eV none does, and only at 3.72 eV do they all. By axis, it is first reached at 2.78 eV across c and 3.71 eV along c. In between, the strongest absorption falls back to 0.00 per μm, at 3.34 eV.", "Up to 10 eV, the mean ε₂, smoothed by 0.1 eV, has peaks of 2.2 at 4.0 eV, 3.5 at 5.4 eV, 7.4 at 6.5 eV and 5.6 at 7.5 eV.", "Sunlight (AM1.5G) offers 3.5 mA/cm² above the band gap of 2.75 eV, of which a film 500 nm thick on a mirror, with no reflection at its front, absorbs 1.7. With only the radiative loss of a perfect absorber with that gap, a film's efficiency would be 3.8%. That is as uncertain as the absorption near the edge.", "The shift exceeds the gap that it corrects, so the strength of the absorption near the edge is uncertain. Where that absorption is strong, the index is uncertain too, even at long wavelengths. In a magnet one shift for all transitions is crude, and those within an ion's own shell, which colour many such crystals, are missing. Its magnetic order, with its orbitals, has less symmetry than the given structure, and so adds to any difference between polarisations. Domains, or warmth, would average that part out.", "The order of its spins splits polarisations that the given structure makes alike, so the spread of the onsets is unsure, and the birefringence may owe something to that order.", "A weaker band lies below the main absorption, and the onset at 1 per μm may be either's.", "The remaining notes are on the crystal's structure and ground state.", "In its magnetic order, a distortion shifts atoms by up to 0.02 Å, which is averaged out in the structure that is given."]}, "run_times": {"this_property": ["HSE06 single point with band energies (24 atoms, 30 k-points, bands at 5 k-points, spin-polarised): 67 s on 16 vCPUs (AMD EPYC).", "r²SCAN+U single point with independent-particle optics (24 atoms, 144 k-points, 214 bands, k·p interpolation between the k-points, spin-polarised): 2.3 min on 16 vCPUs (AMD EPYC).", "r²SCAN+U single point with independent-particle optics (24 atoms, 144 k-points, 1 k-point for the optics, 63 empty bands, spin-polarised): 48 s on 16 vCPUs (AMD EPYC).", "Together these used 67 vCPU-minutes."]}}